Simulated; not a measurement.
{"formula": "CuP2", "space_group": "P2_1/c", "property": "the gap, split-off energies, and Rashba and valley splittings of an insulator", "method": {"name": "a study of the band edges with spin–orbit coupling, starting from the crystal as relaxed in r²SCAN", "program": "dft", "settings": {"functional": "r2SCAN"}, "run_in": "r²SCAN with spin–orbit coupling", "as_run": ["The DFT code calculated the crystal again in r²SCAN with spin–orbit coupling, self-consistently and with no atom moved."], "in_general": "The DFT code finds the band edges self-consistently with spin–orbit coupling, on the ground state's structure. A Rashba or other linear coefficient is half the slope at which the spins' branches part, from where time reversal joins them. In r²SCAN, split-off energies lie typically 5% under the measurements in Carrier and Wei (arXiv:cond-mat/0403409). One giant Rashba splitting matches Sakano's photoemission (arXiv:1205.3005). The gaps are too narrow. The DFT code gives the levels and spins. Our own scripts take their differences and slopes, and take the crystal field out of a split-off energy by Hopfield's model."}, "notes": ["The DFT code calculated the crystal again in r²SCAN with spin–orbit coupling, self-consistently and with no atom moved.", "The crystal has an inversion, which with time reversal keeps every level twofold, so no band's spins are split."], "values": {"band_gap_with_spin–orbit_coupling_in_r²SCAN_in_eV": 1.0, "split-off_energy_of_the_valence_edge_in_r²SCAN_in_eV": null, "spin_splitting_at_the_valence_edge_in_r²SCAN_in_meV": 0, "linear_coefficient_of_the_valence_edge's_spin_splitting_in_r²SCAN_in_eV_Å": 0, "share_of_Rashba's_pattern_in_the_valence_edge's_spins_in_r²SCAN_in_%": 0, "share_of_the_valence_edge's_spins_on_one_axis_in_r²SCAN_in_%": null, "overall_share_of_the_valence_edge's_spins_on_one_axis_in_r²SCAN_in_%": null, "split-off_energy_of_the_conduction_edge_in_r²SCAN_in_eV": null, "spin_splitting_at_the_conduction_edge_in_r²SCAN_in_meV": 0, "linear_coefficient_of_the_conduction_edge's_spin_splitting_in_r²SCAN_in_eV_Å": 0, "share_of_Rashba's_pattern_in_the_conduction_edge's_spins_in_r²SCAN_in_%": 0, "share_of_the_conduction_edge's_spins_on_one_axis_in_r²SCAN_in_%": null, "overall_share_of_the_conduction_edge's_spins_on_one_axis_in_r²SCAN_in_%": null, "valley_splitting_of_the_valence_edge_in_r²SCAN_in_meV": 0}, "structure": {"cell": {"a": 5.769, "b": 4.793, "c": 7.506, "beta": 112.53}, "sites": [["Cu", "4e", 0.1459, 0.0398, 0.42], ["P", "4e", 0.2448, 0.7202, 0.6996], ["P", "4e", 0.4072, 0.1164, 0.0807]], "relaxed_in": "r²SCAN", "starting_structure": "a measured one from the Crystallography Open Database"}, "notes_on_the_results": {"notes": ["Band gap with the coupling: 1.00 eV, indirect, from a point near k = (0.02, 0, −0.25) to a point near k = (0.08, 0, 0.17), against 1.00 eV without it. At the valence edge's k-point the direct gap is only 39 meV wider. Here k is in the reciprocal axes of the conventional cell.", "Without the coupling, neither edge is a threefold level that lies clear of the other bands, so no split-off energy is given."]}, "run_times": {"this_calculation": ["r²SCAN+SOC single point with band energies (12 atoms, 48 k-points, with a search for the band edges over many further k-points): 13 s on 16 vCPUs (AMD EPYC)."]}}